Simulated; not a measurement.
{"formula": "MgMnP", "space_group": "P4/nmm", "property": "optical response and colour of a metal", "method": {"name": "r²SCAN", "program": "dft", "known_error": "In our tests on 21 metals, its reflectance near 633 nm missed the measured one by 4 percentage points in the median, but by 19 to 28 in copper, TiN and AuAl₂, and in an earlier test by 38 in VN."}, "notes": ["The spectrum is that of independent particles, without local fields or spin–orbit coupling. The free electrons' damping isn't calculated, but taken as 0.1 eV. The transitions between bands are smeared by 0.1 eV, and their lifetimes, which would smooth peaks and dips, are left out.", "A reflectance is a flat surface's at normal incidence, and the colour is that of its mirror reflection in daylight. They and ε are means over polarisations. The film is free-standing and has that mean ε, and the sunlight is AM1.5G. The sphere is far smaller than the wavelength, and a value for a range is a mean over photon energy.", "These are the figures of the magnetic order that is given, and can change much with that order. The plasma energy and colour can be far off if the moments are false. Its magnetic order, with its orbitals, has less symmetry than the structure, and so adds to any difference between polarisations. Domains, or warmth, would average that part out.", "The lowest plasmon is taken as the first energy at which ε₁ rises through zero with an ε₂ under 2, or under 5 if that zero is sharp. The strongest peak of energy loss can lie far higher. Over 8 eV ε₁ often grazes zero, so the plasmon can be many eV wide, and another zero could have counted. Its energy hasn't been tested against measurement.", "The remaining notes are on the crystal's structure and ground state.", "A non-collinear magnetic order, of which none was calculated, may be lower.", "r²SCAN can give a metal moments that are too large, or that the real one lacks, and can choose the wrong order.", "r²SCAN's large moments on Mn made several metals' volumes over 5% too large in our tests."], "caution": "The crystal's structure or ground state is in some doubt; see the notes after the results.", "values": {"unscreened_plasma_energy_of_free_electrons_eV": 1.75, "polarisation_of_plasmon_and_onset": "across c", "lowest_plasmon_eV": 17.9, "interband_onset_eV": null, "reflectance_percent": {"450 nm": 37, "550 nm": 42, "633 nm": 42, "650 nm": 42}, "permittivity_at_633_nm": {"ε1": 7.7, "ε2": 15}, "interband_ε2": {"0.5 eV": 19, "0.75 eV": 12, "1 eV": 12, "1.25 eV": 12, "1.5 eV": 14, "2 eV": 15, "3 eV": 10, "5 eV": 10}, "colour_CIELAB": {"L*": 70, "a*": 1, "b*": 4, "C*": 5}, "sunlight_absorbed_by_an_opaque_piece_percent": 58, "daylight_through_a_10_nm_film_percent": 34, "width_of_hyperbolic_range_eV": null, "absorption_of_a_small_sphere_in_water_um2_per_um3": {"400 to 700 nm": 13, "700 to 1350 nm": 5.0}, "mean_interband_ε2_from_800_to_2500_nm": 13}, "structure": {"origin_choice": 2, "cell": {"a": 3.839, "c": 6.283}, "sites": [["Mg", "2c", 0.25, 0.25, 0.3401], ["Mn", "2a", 0.75, 0.25, 0], ["P", "2c", 0.25, 0.25, 0.754]], "relaxed_in": "r²SCAN", "starting_structure": "a calculated one from the Alexandria database"}, "ground_state": {"method": "r²SCAN", "program": "dft", "energy_above_hull_meV_per_atom": 67, "magnetic_order": "antiferromagnetic"}, "notes_on_the_results": {"notes": ["The free electrons' plasma energy is 1.75 eV (1.9 across c and 1.4 along c). The plasmon is given for light polarised across c, where the crystal conducts best. That polarisation's ε₁ first rises through zero at 0.56 eV, but with an ε₂ of 21 that is too damped to count as a plasmon. The lowest zero that is sharp, or has little loss, is the plasmon at 17.90 eV.", "Up to 8 eV, the mean ε₂ of the transitions between bands has a local peak of 15 at 1.9 eV. For light polarised across c, the ε₂ of the transitions between bands is already over 1 at 0.3 eV, the lowest energy that is looked at, so no onset is given. A clear window, in which it stays under 1 just above the plasmon, is looked for only where the plasmon lies under 5 eV.", "At 633 nm, by axis, ε is 7.0 + 18i across c and 9.2 + 10i along c. Depending on the polarisation, the reflectance runs from 35 to 55%, a contrast of 20 points.", "The absorption of a small sphere of it in water has no strong, clear peak between 0.5 and 5 eV, but rises to 41 μm² per μm³ by 5 eV. The sphere's plasmon needs ε₁ near −3.5 and a small ε₂.", "From 5.66 eV to 6.34 eV, ε₁ is negative for one polarisation and positive for another, and that is the widest of several such stretches. But to count as hyperbolic it has to be larger in size than ε₂ in both, and no such range is 0.05 eV wide. Within that stretch it comes nearest at 5.85 eV, where ε is −0.86 + 9.5i across c and 1.3 + 11i along c.", "The order of its spins splits polarisations that the structure makes alike, so its contrast between polarisations and any hyperbolic range may owe something to that order, and aren't given as values.", "The remaining notes are on the crystal's structure and ground state.", "In its magnetic order, a distortion strains the crystal by up to 1.8% and shifts atoms by up to 0.05 Å, which is averaged out in the structure that is given."]}, "run_times": {"this_property": ["r²SCAN single point with independent-particle optics (12 atoms, 480 k-points, 240-point k-mesh for the optics, 138 bands, k·p interpolation between the k-points, spin-polarised): 40 s on 16 vCPUs (AMD EPYC)."]}}